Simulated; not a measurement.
{"subject": "A step of wet etching: the Si–O bond of Si(OH)₃–OSi(OH)₃, attacked in water by H₂O₂, keeping its O–O bond, with 3 further water molecules", "context": "The cluster is a free molecule that stands for one site of SiO₂, with no lattice to hold it. The etchant is met in peroxide baths. Clusters and etchants are crossed systematically, so this needn't be a workable etch, and one step's rate isn't a film's etch rate.", "cluster_smiles": "O[Si](O)(O)[O:2][Si:1](O)(O)O", "etchant_smiles": "[OH:3]O", "numbered_atoms": "1 is the centre, 2 leaves it, and 3 or an atom like it attacks. Protons on N, O, S and halogens are free to move, so the names are of the starting forms.", "total_charge": 0, "method": {"search": "A learned potential (OrbMol-v2), with a correction for the solvent that we fitted to DFT, searched at random for the complexes, intermediates and saddles, with protons passing directly or by way of the other molecules. It kept only paths on which the named etchant breaks the named bond, though a water may bind the centre too, and which leave the cluster's other bonds whole. So an attack by another of the molecules, on another bond or on a capping group may be faster. Most of that search ran on a quicker network that we taught to copy the potential, which then refined the lowest. All structures are closed shells, so no path by way of radicals, or of the solid's own electrons and holes, was searched.", "structures_and_vibrations": "B3LYP-D4 in PySCF, in a C-PCM continuum of water with SMD's radii (but at least 2 Å for metals), then converged the lowest candidates, followed each saddle downhill to both its ends by relaxations in short steps, and gave the vibrations, by differences of its forces. Its basis is def2-SVP on H to F, and def2-TZVP on heavier atoms without the main groups' f functions, with diffuse functions on N, chalcogens and halogens. Every structure, vibration and energy here is from DFT or beyond. ", "energies": "Final energies are single points by PySCF, in the def2-TZVPD basis with density fitting, in SMD's continuum of water at 25 °C, with SMD18's radii for Br and I and at least 2 Å for each metal. Elements past Kr have def2's scalar-relativistic core potentials, and there is no other relativity, no spin–orbit coupling and no counterpoise correction. The second continuum is C-PCM, with 1.2 times the van der Waals radii (1.32 Å for H, and at least 2.4 Å for metals) and no surface tensions. The values in a vacuum are on the same structures. There most ions with two or more negative charges don't bind their last electrons, which only the basis holds in. CCSD(T) is a composite estimate of its basis limit in a vacuum, with ωB97M-V's solvation energy added: Hartree–Fock in quadruple zeta, MP2's correlation extrapolated from triple and quadruple zeta (both by PySCF), and Psi4's DLPNO-CCSD(T) less its local MP2 in triple zeta, with its normal cut-offs, but for a tight one on pairs and looser ones on triples. The bases are jun-cc-pV(n+d)Z for H, B to F and Al to Cl, cc-pwCVnZ for the d block, and aug-cc-pwCVnZ less its highest diffuse shell for the heavier p block, with core potentials from Cu on. The d block's outer cores and the heavier p block's d shells are correlated, and other cores are frozen. On 14 small reactions of ours, the local approximation was 0.014 eV (0.6% of their mean size) from canonical CCSD(T) on average, and at most 0.04 eV (3%), and bound every complex a little too weakly.", "charges_and_bond_orders": "Charges, Wiberg's bond orders (both in intrinsic atomic orbitals) and frontier levels are ωB97M-V's in SMD. Atoms are numbered by their lines in that point's own structure, and angles are in degrees.", "free_energies": "A free energy adds to each method's energy the zero-point and thermal terms of a rigid rotor and harmonic oscillator, with Grimme's free-rotor entropy for soft modes, at 1 mol/L. Each state is the lowest arrangement that was found for it, with no symmetry number or entropy of conformers, so values are for one bond. Changes of conformer and of hydrogen bonds, the moves of protons away from an intermediate's centre or within the reactants' and products' complexes, and a metal's uptake of water are all taken to be fast.", "barriers_and_rates": "The barrier is the largest rise in free energy along the path, from the separate reactants, their complex, or any intermediate that is reached before that rise's top. B3LYP-D4, with estimated thermal terms, judges which minima off the path are so reached. But where such a minimum seemed deep enough to raise the barrier, and its way in lay within about 30 kJ/mol of that top, ωB97M-V at 25 °C settles it for all methods. Every method's barrier is along the path that is lowest by ωB97M-V, which needn't be its own lowest. Rates are Eyring's, with no tunnelling or recrossing. The continuum is that of pure water at 25 °C at every temperature, which is a rough stand-in for a hot or concentrated bath, and its own entropy is counted in the energy. Bringing molecules together costs a gas's entropy here, so a barrier from the separate reactants probably grows too fast with temperature, by roughly 15 kJ/mol in 100 K, and these rates give no reliable activation energy."}, "known_errors": "These calculations missed their check against measurements, in every method. On 31 measured rates of molecules in water, ωB97M-V's barriers are 13 kJ/mol (17%) off on average, which is over a hundredfold in rate. It orders 49 of 53 clearly different pairs of molecules' rates rightly, but its differences are about as far off as the measured ones are large. Against 19 etch rates of Si, Ge and their compounds, each taken as one site's barrier, it's 27 kJ/mol (30%) off, and orders only 16 of 21 clear pairs rightly, so it doesn't predict selectivities. Its 22 activation energies are 30 kJ/mol (51%) too low on average. No molecule tested an oxidation, fluoride's attack on Si, or any bond of Si or Ge but Si–O, and nothing tested HfO₂, ZrO₂, a low-k film or any III–V compound but AlN. For Si–O bonds, ωB97M-V's barriers are 13 kJ/mol (19%) too high on average for four methylsiloxanes with H₃O⁺ and OH⁻, but 30 (30%) too low against six etch rates of silica. In our own tests, three new searches in place of the one, with an earlier and less thorough way of following them up, moved 102 barriers by 4 kJ/mol (6%) on average, 13 of them by over 10, and by at most 26. Converging and vibrating the structures again in a triple-zeta basis on every atom moved 21 smaller cases' barriers by 1.2 kJ/mol (1.4%) on average, and by at most 4. The forces leave out the grid's response. Adding it, on a finer grid, moved 34 structures' free energies by 0.3 kJ/mol on average (0.4% of a typical barrier), and by at most 3.", "separate_reactants": {"about": "The zero of every level is the cluster alone at 1 mol/L, and the etchant together with its waters at 1 mol/L, each in the continuum.", "cluster": {"centre": "Si6", "centre's_charge": 1.98, "centre's_neighbours": [{"atoms": "Si6–O5", "group": "O(Si), which leaves", "length_ang": 1.624, "bond_order": 0.7, "charge": -1.03, "hydrogen_bonds_accepted": 0}, {"atoms": "Si6–O7", "group": "OH", "length_ang": 1.631, "bond_order": 0.75, "charge": -0.92, "hydrogen_bonds_accepted": 0, "angle_from_the_leaving_atom": 113}, {"atoms": "Si6–O8", "group": "OH", "length_ang": 1.633, "bond_order": 0.75, "charge": -0.92, "hydrogen_bonds_accepted": 0, "angle_from_the_leaving_atom": 106}, {"atoms": "Si6–O9", "group": "OH", "length_ang": 1.634, "bond_order": 0.76, "charge": -0.92, "hydrogen_bonds_accepted": 0, "angle_from_the_leaving_atom": 110}], "highest_filled_eV": -11.518, "lowest_empty_eV": 0.468}, "etchant_with_its_waters": {"molecules": "H₂O₂ + 3 H₂O", "highest_filled_eV": -10.452}}, "mechanism": "associative: the centre takes a new group, and the bond breaks afterwards", "lowest_path_found": [{"point": "the reactants' complex", "molecules": "Si₂H₆O₇ + H₂O₂ + 3 H₂O", "free_energy_at_25_C_kJ_per_mol": {"ωB97M-V": 10.4, "PBE0-D3(BJ)": 2.4, "r²SCAN-D4": 0.3, "LC-ωPBE-D3(BJ)": 12.3, "ωB97M-V in C-PCM": 7.1}, "energy_without_thermal_terms_by_ωB97M-V_kJ_per_mol": -59.8, "centre": "Si6", "centre's_charge": 1.96, "centre's_neighbours": [{"atoms": "Si6–O5", "group": "O(Si), which leaves", "length_ang": 1.618, "bond_order": 0.71, "charge": -1.02, "hydrogen_bonds_accepted": 0}, {"atoms": "Si6–O7", "group": "OH", "length_ang": 1.618, "bond_order": 0.79, "charge": -0.94, "hydrogen_bonds_accepted": 0, "angle_from_the_leaving_atom": 113}, {"atoms": "Si6–O8", "group": "OH", "length_ang": 1.632, "bond_order": 0.76, "charge": -0.91, "hydrogen_bonds_accepted": 0, "angle_from_the_leaving_atom": 112}, {"atoms": "Si6–O9", "group": "OH", "length_ang": 1.652, "bond_order": 0.71, "charge": -0.89, "hydrogen_bonds_accepted": 1, "angle_from_the_leaving_atom": 104}]}, {"point": "saddle 1", "what": "Between the two ends of its descents, Si6–O11 forms and H22 moves from O11 to O12.", "unstable_mode_per_cm": "460i", "that_mode_mostly_changes": ["O11–H22", "O12–H22"], "free_energy_at_25_C_kJ_per_mol": {"ωB97M-V": 74.7, "PBE0-D3(BJ)": 68.7, "r²SCAN-D4": 56.7, "LC-ωPBE-D3(BJ)": 74.8, "ωB97M-V in C-PCM": 77.0}, "energy_without_thermal_terms_by_ωB97M-V_kJ_per_mol": 6.8, "centre": "Si6", "centre's_charge": 1.89, "centre's_neighbours": [{"atoms": "Si6–O5", "group": "O(Si), which leaves", "length_ang": 1.653, "bond_order": 0.66, "charge": -1.02, "hydrogen_bonds_accepted": 0}, {"atoms": "Si6–O7", "group": "OH", "length_ang": 1.66, "bond_order": 0.72, "charge": -0.91, "hydrogen_bonds_accepted": 0, "angle_from_the_leaving_atom": 115}, {"atoms": "Si6–O8", "group": "OH", "length_ang": 1.67, "bond_order": 0.69, "charge": -0.9, "hydrogen_bonds_accepted": 0, "angle_from_the_leaving_atom": 116}, {"atoms": "Si6–O9", "group": "OH", "length_ang": 1.696, "bond_order": 0.65, "charge": -0.95, "hydrogen_bonds_accepted": 0, "angle_from_the_leaving_atom": 99}, {"atoms": "Si6–O11", "group": "O(O)", "length_ang": 2.061, "bond_order": 0.32, "charge": -0.46, "hydrogen_bonds_accepted": 1, "angle_from_the_leaving_atom": 89}], "other_changing_bonds": [{"atoms": "O11–H22", "length_ang": 1.249, "bond_order": 0.39}, {"atoms": "O12–H22", "length_ang": 1.174, "bond_order": 0.46}]}, {"point": "intermediate 1", "what": "an adduct", "molecules": "Si₂H₇O₉⁻ + H₃O⁺ + 2 H₂O", "free_energy_at_25_C_kJ_per_mol": {"ωB97M-V": 69.2, "PBE0-D3(BJ)": 64.0, "r²SCAN-D4": 52.3, "LC-ωPBE-D3(BJ)": 71.5, "ωB97M-V in C-PCM": 69.4}, "energy_without_thermal_terms_by_ωB97M-V_kJ_per_mol": -12.5, "centre": "Si6", "centre's_charge": 1.87, "centre's_neighbours": [{"atoms": "Si6–O5", "group": "O(Si), which leaves", "length_ang": 1.666, "bond_order": 0.65, "charge": -1.03, "hydrogen_bonds_accepted": 0}, {"atoms": "Si6–O7", "group": "OH", "length_ang": 1.692, "bond_order": 0.66, "charge": -0.89, "hydrogen_bonds_accepted": 1, "angle_from_the_leaving_atom": 118}, {"atoms": "Si6–O8", "group": "OH", "length_ang": 1.676, "bond_order": 0.7, "charge": -0.9, "hydrogen_bonds_accepted": 0, "angle_from_the_leaving_atom": 117}, {"atoms": "Si6–O9", "group": "OH", "length_ang": 1.784, "bond_order": 0.52, "charge": -0.84, "hydrogen_bonds_accepted": 1, "angle_from_the_leaving_atom": 89}, {"atoms": "Si6–O10", "group": "O(O)", "length_ang": 1.81, "bond_order": 0.51, "charge": -0.57, "hydrogen_bonds_accepted": 0, "angle_from_the_leaving_atom": 95}]}, {"point": "saddle 2", "what": "Between the two ends of its descents, H21 moves from O13 to O5.", "unstable_mode_per_cm": "579i", "that_mode_mostly_changes": ["O13–H21", "O5–H21"], "free_energy_at_25_C_kJ_per_mol": {"ωB97M-V": 75.2, "PBE0-D3(BJ)": 71.4, "r²SCAN-D4": 59.6, "LC-ωPBE-D3(BJ)": 75.3, "ωB97M-V in C-PCM": 76.1}, "energy_without_thermal_terms_by_ωB97M-V_kJ_per_mol": 9.8, "centre": "Si6", "centre's_charge": 1.87, "centre's_neighbours": [{"atoms": "Si6–O5", "group": "OH(Si), which leaves", "length_ang": 1.865, "bond_order": 0.42, "charge": -0.92, "hydrogen_bonds_accepted": 0}, {"atoms": "Si6–O7", "group": "OH", "length_ang": 1.671, "bond_order": 0.69, "charge": -0.89, "hydrogen_bonds_accepted": 0, "angle_from_the_leaving_atom": 87}, {"atoms": "Si6–O8", "group": "OH", "length_ang": 1.68, "bond_order": 0.67, "charge": -0.88, "hydrogen_bonds_accepted": 1, "angle_from_the_leaving_atom": 87}, {"atoms": "Si6–O9", "group": "OH", "length_ang": 1.666, "bond_order": 0.72, "charge": -0.91, "hydrogen_bonds_accepted": 0, "angle_from_the_leaving_atom": 91}, {"atoms": "Si6–O10", "group": "O(O)", "length_ang": 1.774, "bond_order": 0.54, "charge": -0.58, "hydrogen_bonds_accepted": 0, "angle_from_the_leaving_atom": 176}], "other_changing_bonds": [{"atoms": "O5–H21", "length_ang": 1.195, "bond_order": 0.42}, {"atoms": "O13–H21", "length_ang": 1.224, "bond_order": 0.4}]}, {"point": "intermediate 2", "what": "an adduct", "molecules": "Si₂H₈O₉ + 3 H₂O", "free_energy_at_25_C_kJ_per_mol": {"ωB97M-V": 75.0, "PBE0-D3(BJ)": 74.9, "r²SCAN-D4": 64.1, "LC-ωPBE-D3(BJ)": 78.2, "ωB97M-V in C-PCM": 71.9}, "energy_without_thermal_terms_by_ωB97M-V_kJ_per_mol": 5.7, "centre": "Si6", "centre's_charge": 1.88, "centre's_neighbours": [{"atoms": "Si6–O5", "group": "OH(Si), which leaves", "length_ang": 1.903, "bond_order": 0.37, "charge": -0.86, "hydrogen_bonds_accepted": 0}, {"atoms": "Si6–O7", "group": "OH", "length_ang": 1.662, "bond_order": 0.71, "charge": -0.91, "hydrogen_bonds_accepted": 0, "angle_from_the_leaving_atom": 86}, {"atoms": "Si6–O8", "group": "OH", "length_ang": 1.665, "bond_order": 0.7, "charge": -0.89, "hydrogen_bonds_accepted": 0, "angle_from_the_leaving_atom": 85}, {"atoms": "Si6–O9", "group": "OH", "length_ang": 1.675, "bond_order": 0.68, "charge": -0.88, "hydrogen_bonds_accepted": 1, "angle_from_the_leaving_atom": 86}, {"atoms": "Si6–O10", "group": "O(O)", "length_ang": 1.766, "bond_order": 0.56, "charge": -0.58, "hydrogen_bonds_accepted": 0, "angle_from_the_leaving_atom": 175}]}, {"point": "saddle 3", "what": "Between the two ends of its descents, Si6–O5 breaks.", "unstable_mode_per_cm": "133i", "that_mode_mostly_changes": ["O5–Si6"], "free_energy_at_25_C_kJ_per_mol": {"ωB97M-V": 75.2, "PBE0-D3(BJ)": 76.8, "r²SCAN-D4": 68.7, "LC-ωPBE-D3(BJ)": 80.9, "ωB97M-V in C-PCM": 71.2}, "energy_without_thermal_terms_by_ωB97M-V_kJ_per_mol": 9.9, "centre": "Si6", "centre's_charge": 1.91, "centre's_neighbours": [{"atoms": "Si6–O5", "group": "OH(Si), which leaves", "length_ang": 2.263, "bond_order": 0.21, "charge": -0.88, "hydrogen_bonds_accepted": 0}, {"atoms": "Si6–O7", "group": "OH", "length_ang": 1.649, "bond_order": 0.72, "charge": -0.89, "hydrogen_bonds_accepted": 1, "angle_from_the_leaving_atom": 81}, {"atoms": "Si6–O8", "group": "OH", "length_ang": 1.654, "bond_order": 0.7, "charge": -0.88, "hydrogen_bonds_accepted": 1, "angle_from_the_leaving_atom": 81}, {"atoms": "Si6–O9", "group": "OH", "length_ang": 1.638, "bond_order": 0.76, "charge": -0.9, "hydrogen_bonds_accepted": 0, "angle_from_the_leaving_atom": 82}, {"atoms": "Si6–O10", "group": "O(O)", "length_ang": 1.715, "bond_order": 0.61, "charge": -0.57, "hydrogen_bonds_accepted": 0, "angle_from_the_leaving_atom": 175}]}, {"point": "the products' complex", "molecules": "SiH₄O₅ + SiH₄O₄ + 3 H₂O", "free_energy_at_25_C_kJ_per_mol": {"ωB97M-V": 45.0, "PBE0-D3(BJ)": 39.1, "r²SCAN-D4": 31.9, "LC-ωPBE-D3(BJ)": 51.2, "ωB97M-V in C-PCM": 44.5}, "energy_without_thermal_terms_by_ωB97M-V_kJ_per_mol": -26.7, "centre": "Si6", "centre's_charge": 1.95, "centre's_neighbours": [{"atoms": "Si6–O5", "group": "OH(Si), which leaves", "length_ang": 4.884, "bond_order": 0, "charge": -0.93, "hydrogen_bonds_accepted": 0}, {"atoms": "Si6–O7", "group": "OH", "length_ang": 1.615, "bond_order": 0.79, "charge": -0.94, "hydrogen_bonds_accepted": 0}, {"atoms": "Si6–O8", "group": "OH", "length_ang": 1.62, "bond_order": 0.77, "charge": -0.91, "hydrogen_bonds_accepted": 1}, {"atoms": "Si6–O9", "group": "OH", "length_ang": 1.627, "bond_order": 0.77, "charge": -0.91, "hydrogen_bonds_accepted": 0}, {"atoms": "Si6–O11", "group": "O(O)", "length_ang": 1.693, "bond_order": 0.61, "charge": -0.55, "hydrogen_bonds_accepted": 1}]}], "barrier": {"at_25_C_kJ_per_mol": {"ωB97M-V": 75.2, "PBE0-D3(BJ)": 76.8, "r²SCAN-D4": 68.7, "LC-ωPBE-D3(BJ)": 80.9, "ωB97M-V in C-PCM": 77.0}, "range_over_the_methods_kJ_per_mol": 12.2, "that_range_as_percent_of_ωB97M-V's_barrier": 16, "by_ωB97M-V_it_runs": "from the separate reactants to saddle 3", "its_parts_by_ωB97M-V_kJ_per_mol": {"energy_in_a_vacuum": -59.3, "the_continuum": 69.2, "zero_point_energy": 8.0, "thermal_enthalpy": -3.4, "minus_T_times_entropy": 60.7}, "the_same_rise_by_the_structures'_B3LYP-D4_kJ_per_mol": 77.2}, "rates": [{"celsius": 25, "barrier_by_ωB97M-V_kJ_per_mol": 75.2, "log10_of_the_rate_per_second_with_1_mol_per_L_of_etchant": {"ωB97M-V": -0.4, "PBE0-D3(BJ)": -0.7, "r²SCAN-D4": 0.8, "LC-ωPBE-D3(BJ)": -1.4, "ωB97M-V in C-PCM": -0.7}, "log10_of_the_dilute_rate_constant_from_the_separate_reactants_by_ωB97M-V_L_per_mol_s": -0.4}, {"celsius": 80, "barrier_by_ωB97M-V_kJ_per_mol": 87.8, "log10_of_the_rate_per_second_with_1_mol_per_L_of_etchant": {"ωB97M-V": -0.1, "PBE0-D3(BJ)": -0.2, "r²SCAN-D4": 1.0, "LC-ωPBE-D3(BJ)": -0.8, "ωB97M-V in C-PCM": -0.4}}], "another_path": {"mechanism": "associative: the centre takes a new group, and the bond breaks afterwards", "points": ["the reactants' complex", "saddle 1", "intermediate 1", {"point": "saddle 4", "what": "Between the two ends of its descents, Si6–O5 breaks and H21 moves from O13 to O5.", "unstable_mode_per_cm": "634i", "that_mode_mostly_changes": ["O5–H21", "O13–H21"], "free_energy_at_25_C_kJ_per_mol": {"ωB97M-V": 86.1, "PBE0-D3(BJ)": 80.7, "r²SCAN-D4": 69.8, "LC-ωPBE-D3(BJ)": 85.7, "ωB97M-V in C-PCM": 89.0}, "energy_without_thermal_terms_by_ωB97M-V_kJ_per_mol": 22.1, "centre": "Si6", "centre's_charge": 1.87, "centre's_neighbours": [{"atoms": "Si6–O5", "group": "OH(Si), which leaves", "length_ang": 1.94, "bond_order": 0.38, "charge": -0.93, "hydrogen_bonds_accepted": 0}, {"atoms": "Si6–O7", "group": "OH", "length_ang": 1.662, "bond_order": 0.71, "charge": -0.91, "hydrogen_bonds_accepted": 0, "angle_from_the_leaving_atom": 88}, {"atoms": "Si6–O8", "group": "OH", "length_ang": 1.651, "bond_order": 0.74, "charge": -0.92, "hydrogen_bonds_accepted": 0, "angle_from_the_leaving_atom": 93}, {"atoms": "Si6–O9", "group": "OH", "length_ang": 1.68, "bond_order": 0.67, "charge": -0.87, "hydrogen_bonds_accepted": 1, "angle_from_the_leaving_atom": 85}, {"atoms": "Si6–O10", "group": "O(O)", "length_ang": 1.772, "bond_order": 0.54, "charge": -0.58, "hydrogen_bonds_accepted": 0, "angle_from_the_leaving_atom": 174}], "other_changing_bonds": [{"atoms": "O5–H21", "length_ang": 1.209, "bond_order": 0.41}, {"atoms": "O13–H21", "length_ang": 1.213, "bond_order": 0.41}]}, "the products' complex"], "barrier_at_25_C_kJ_per_mol": {"ωB97M-V": 86.1, "PBE0-D3(BJ)": 80.7, "r²SCAN-D4": 69.8, "LC-ωPBE-D3(BJ)": 85.7, "ωB97M-V in C-PCM": 89.0}}, "net_reaction": {"about": "That bond's reaction with the neutral reagent, between separate molecules in the continuum with no explicit water, each at 1 mol/L but for water, which is pure. Against eight measured equilibria, ωB97M-V's net reactions are 28 kJ/mol (109%) too favourable for the four in which HF replaces a borate's OH, and 6 (47%) off on average for the rest.", "smiles": "OO + O[Si](O)(O)O[Si](O)(O)O >> OO[Si](O)(O)O + O[Si](O)(O)O", "free_energy_at_25_C_kJ_per_mol": {"ωB97M-V": 23.8, "PBE0-D3(BJ)": 25.3, "r²SCAN-D4": 21.1, "LC-ωPBE-D3(BJ)": 28.0, "CCSD(T)": 24.5, "ωB97M-V in C-PCM": 23.8}, "energy_without_thermal_terms_by_ωB97M-V_kJ_per_mol": 33.2}, "other_saddles_or_held_points": {"about": "These are the structures' own B3LYP-D4 energies, with no thermal terms, above the reactants' complex. None is on the paths above.", "list": [{"between": ["intermediate 1", "an adduct"], "is_a_saddle": true, "energy_kJ_per_mol": 66.9, "changing_bonds_ang": ["O–H 1.23", "O–H 1.19"]}, {"between": ["the reactants' complex", "an adduct"], "is_a_saddle": true, "energy_kJ_per_mol": 104.6, "changing_bonds_ang": ["Si–O 1.82", "O–H 1.35", "O–H 2.00", "O–H 1.10"]}, {"between": ["the products' complex", "an adduct"], "is_a_saddle": true, "energy_kJ_per_mol": 115.8, "changing_bonds_ang": ["O–Si 1.92", "O–H 1.20", "O–H 1.21"]}]}, "starts_in_the_search": 10047, "series": ["Si–OSi(OH)₃, with OH or F on the centre, in which what changes is the number of F groups on the centre", "Si(OH)–OSi(OH)₃, with OH or OSi(OH)₃ on the centre, in which what changes is the number of OSi(OH)₃ groups on the centre", "Si(OH)₃ bound to another Si through O, in which what changes is the group that leaves", "Si(OH)₃ bound to a glass's dopant through O, in which what changes is the group that leaves", "Si–OSi(OH)₃, with OH or CH₃ on the centre, in which what changes is the number of CH₃ groups on the centre", "M(OH)₃–OM(OH)₃, in which what changes is the element M", "M(OH)₃–OSi(OH)₃, in which what changes is the element M", "Si(OH)₃–OSi(OH)₃ with each etchant"], "structures_ang": {"the separate cluster": ["O -1.557 0.473 2.389", "Si -0.546 -0.387 1.442", "O -1.241 -1.705 0.764", "O 0.661 -0.760 2.476", "O -0.027 0.503 0.187", "Si 0.542 0.548 -1.333", "O -0.601 0.223 -2.450", "O 1.672 -0.627 -1.416", "O 1.112 2.045 -1.658", "H -2.380 0.815 2.008", "H -1.608 -2.391 1.341", "H 1.400 -1.299 2.157", "H -1.300 0.872 -2.620", "H 2.145 -0.771 -2.250", "H 1.728 2.463 -1.038"], "the reactants' complex": ["O -0.378 -2.921 1.808", "Si -0.341 -1.567 0.893", "O -1.744 -1.439 0.078", "O 0.940 -1.723 -0.112", "O -0.094 -0.269 1.837", "Si 0.174 1.282 2.213", "O 1.598 1.825 1.667", "O 0.260 1.503 3.828", "O -1.113 2.083 1.556", "O 2.889 0.033 -0.852", "O 2.200 1.297 -0.866", "O 0.415 -2.006 -2.728", "O -2.066 1.087 -0.828", "O 0.164 0.804 -2.459", "H -1.058 -3.002 2.494", "H -1.965 -0.554 -0.311", "H 0.749 -1.931 -1.064", "H 1.821 1.661 0.710", "H -0.514 1.295 4.372", "H -1.161 3.046 1.664", "H 2.226 -0.584 -0.447", "H 1.420 1.141 -1.495", "H 1.136 -2.332 -3.291", "H -0.364 -2.526 -2.981", "H -2.918 1.440 -1.124", "H -1.828 1.581 -0.009", "H -0.654 0.938 -1.929", "H 0.206 -0.162 -2.624"], "saddle 1": ["O 0.687 1.579 -2.874", "Si 0.698 0.763 -1.456", "O 1.928 -0.331 -1.439", "O 0.899 1.908 -0.303", "O -0.629 -0.100 -1.201", "Si -2.059 -0.482 -0.465", "O -2.073 -1.944 0.323", "O -3.085 0.791 -0.131", "O -2.931 -1.002 -1.823", "O -1.147 1.598 1.422", "O -1.258 0.158 1.322", "O 0.846 -0.708 2.152", "O 1.624 -2.446 0.324", "O 2.670 1.176 1.727", "H 0.713 1.074 -3.701", "H 2.829 -0.047 -1.658", "H 0.164 1.952 0.364", "H -1.687 -1.996 1.208", "H -3.727 0.984 -0.830", "H -2.570 -1.776 -2.276", "H -1.995 1.856 0.994", "H -0.162 -0.268 1.743", "H 1.548 0.007 2.080", "H 1.127 -1.426 1.504", "H 0.885 -2.992 0.011", "H 1.778 -1.788 -0.391", "H 2.738 1.872 2.399", "H 2.189 1.586 0.975"], "intermediate 1": ["O 1.380 -1.826 1.816", "Si 1.346 -1.314 0.244", "O 1.732 -2.585 -0.707", "O 2.464 -0.130 0.144", "O -0.130 -0.752 -0.108", "Si -0.981 -0.028 -1.344", "O -0.471 1.492 -1.884", "O -2.249 -0.906 -1.999", "O -2.010 0.759 -0.117", "O 0.081 -0.681 -2.656", "O 0.012 -2.124 -2.796", "O -0.750 1.791 1.751", "O 0.054 0.012 3.443", "O 1.248 2.344 0.113", "H 1.022 -2.706 2.012", "H 1.179 -2.632 -1.522", "H 2.141 0.802 0.152", "H 0.055 1.471 -2.698", "H -3.056 -0.926 -1.465", "H -2.636 1.410 -0.467", "H 0.529 -0.693 2.944", "H -0.951 -2.297 -2.743", "H -1.334 1.328 0.973", "H -0.455 1.075 2.419", "H -0.687 -0.438 3.879", "H 0.689 2.244 -0.696", "H 1.704 3.196 0.036", "H 0.075 2.113 1.278"], "saddle 2": ["O -1.738 -2.610 -0.379", "Si -0.547 -1.735 -1.077", "O -0.772 -1.770 -2.694", "O 0.869 -2.411 -0.654", "O -0.631 -0.181 -0.501", "Si 0.272 1.358 -1.047", "O 0.847 0.459 -2.333", "O 1.052 1.320 0.440", "O -1.168 2.193 -1.126", "O 1.179 2.749 -1.669", "O 1.059 3.910 -0.809", "O -0.266 -1.326 3.180", "O -1.817 0.028 1.595", "O 1.840 -1.051 1.468", "H -2.659 -2.418 -0.611", "H -0.253 -1.077 -3.143", "H 1.330 -2.010 0.127", "H 1.442 0.922 -2.942", "H 1.634 2.080 0.595", "H -1.963 1.707 -0.867", "H -1.218 -0.049 0.531", "H 0.153 4.220 -0.990", "H -0.534 -2.256 3.228", "H 0.563 -1.317 2.639", "H -1.839 0.952 1.894", "H -1.259 -0.487 2.272", "H 2.772 -1.067 1.732", "H 1.656 -0.132 1.138"], "intermediate 2": ["O 0.658 -2.431 -0.411", "Si -0.763 -1.768 -0.813", "O -1.939 -2.527 0.024", "O -1.072 -1.903 -2.406", "O -0.781 -0.154 -0.364", "Si 0.160 1.341 -1.071", "O -1.313 2.110 -1.065", "O 0.609 0.307 -2.297", "O 1.069 1.298 0.336", "O 0.910 2.796 -1.733", "O 2.342 2.616 -1.915", "O -0.401 -1.015 3.414", "O -2.025 0.322 1.755", "O 1.681 -0.998 1.616", "H 1.139 -2.016 0.353", "H -2.867 -2.306 -0.149", "H -0.558 -1.262 -2.931", "H -1.289 3.041 -1.332", "H 1.205 0.683 -2.962", "H 1.710 2.019 0.426", "H -1.319 0.079 0.513", "H 2.449 2.817 -2.861", "H -0.702 -1.928 3.537", "H 0.397 -1.081 2.836", "H -1.473 -0.145 2.444", "H -1.997 1.264 1.985", "H 2.612 -1.050 1.880", "H 1.557 -0.109 1.192"], "saddle 3": ["O -0.792 -1.845 -2.425", "Si -0.828 -1.790 -0.792", "O 0.419 -2.580 -0.110", "O -2.185 -2.548 -0.282", "O -0.813 -0.202 -0.340", "Si 0.491 1.475 -1.120", "O 0.976 0.266 -2.132", "O 1.042 1.407 0.438", "O -0.962 2.168 -1.426", "O 1.513 2.774 -1.574", "O 1.350 3.101 -2.976", "O -0.207 -1.066 3.551", "O -1.889 0.344 1.955", "O 1.739 -0.979 1.605", "H -0.165 -1.188 -2.786", "H 0.985 -2.064 0.521", "H -3.032 -2.304 -0.684", "H 1.695 0.494 -2.742", "H 1.648 2.119 0.699", "H -1.736 1.597 -1.320", "H -1.231 0.042 0.554", "H 0.766 3.881 -2.942", "H -0.507 -1.982 3.654", "H 0.557 -1.113 2.928", "H -1.318 -0.147 2.604", "H -1.795 1.280 2.187", "H 2.695 -1.051 1.750", "H 1.584 -0.090 1.205"], "the products' complex": ["O -2.328 -1.915 2.481", "Si -1.273 -1.270 1.420", "O -0.389 -0.153 2.270", "O -2.011 -0.431 0.224", "O -0.362 -2.459 0.805", "Si 0.521 1.875 -1.269", "O -0.280 1.471 -2.612", "O 1.610 0.747 -0.861", "O 1.283 3.303 -1.432", "O -0.141 2.390 1.180", "O -0.699 1.989 -0.101", "O 2.366 0.153 1.574", "O 1.016 -1.899 -1.432", "O -1.383 -0.960 -2.505", "H -2.695 -2.798 2.322", "H -0.411 -0.180 3.240", "H -1.761 0.514 0.119", "H -0.722 0.571 -2.644", "H 1.366 -0.987 -1.299", "H 0.770 4.096 -1.651", "H -0.221 1.549 1.695", "H 0.173 -2.295 -0.019", "H 2.737 0.884 2.092", "H 1.480 -0.008 1.960", "H -0.561 -1.466 -2.326", "H 1.770 -2.448 -1.695", "H 1.939 0.615 0.080", "H -1.792 -0.888 -1.617"], "saddle 4": ["O -2.104 -2.212 -1.340", "Si -0.602 -1.623 -1.085", "O 0.288 -1.608 -2.465", "O 0.013 -2.569 0.078", "O -0.641 -0.044 -0.628", "Si 0.375 1.579 -0.934", "O -1.072 2.392 -1.039", "O 1.121 0.956 -2.269", "O 1.064 1.265 0.566", "O 1.159 3.155 -1.136", "O 2.603 3.022 -1.118", "O -0.849 -0.686 3.322", "O -2.126 0.243 1.264", "O 1.389 -1.081 1.819", "H -2.613 -1.883 -2.096", "H 0.681 -2.422 -2.816", "H 0.612 -2.127 0.739", "H -1.867 1.846 -1.100", "H 0.976 0.016 -2.497", "H 1.702 1.941 0.840", "H -1.375 0.126 0.318", "H 2.781 2.512 -1.931", "H -1.221 -1.527 3.629", "H 0.021 -0.915 2.910", "H -1.662 -0.100 2.103", "H -2.332 1.182 1.410", "H 2.305 -1.239 2.093", "H 1.372 -0.198 1.361"]}, "run_times": ["search by a learned potential (OrbMol-v2) plus a model of solvation (28 atoms): 748 s on 32 vCPUs (Intel Xeon).", "convergence of saddles, with the descents to their ends, by B3LYP-D4 in C-PCM water, in PySCF, 7 runs (28 atoms): 485 to 998 s each on 16 vCPUs (AMD EPYC, Intel Xeon).", "relaxation of the lowest candidates by B3LYP-D4 in C-PCM water, in PySCF, 5 runs (28 atoms): 95 to 655 s each on 16 vCPUs (AMD EPYC, Intel Xeon).", "vibrations by B3LYP-D4 in C-PCM water, in PySCF, 8 runs (28 atoms): 518 to 728 s each on 32 vCPUs (AMD EPYC, Intel Xeon).", "def2-TZVPD single points in PySCF, in four functionals in SMD water, and in ωB97M-V also in C-PCM and a vacuum, 9 runs (28 atoms): 650 to 958 s each on 8 vCPUs (AMD EPYC, Intel Xeon).", "search by a learned potential (OrbMol-v2) plus a model of solvation, 2 runs (13 to 15 atoms): 121 to 152 s each on 16 vCPUs (AMD EPYC).", "relaxation of the lowest candidates by B3LYP-D4 in C-PCM water, in PySCF (15 atoms): 308 s on 8 vCPUs (Intel Xeon).", "vibrations by B3LYP-D4 in C-PCM water, in PySCF (15 atoms): 172 s on 16 vCPUs (AMD EPYC).", "relaxation of the lowest candidates by B3LYP-D4 in C-PCM water, in PySCF, 4 runs (4 to 13 atoms): 19 to 130 s each on 4 vCPUs (AMD EPYC).", "vibrations by B3LYP-D4 in C-PCM water, in PySCF, 4 runs (4 to 13 atoms): 13 to 184 s each on 4 vCPUs (AMD EPYC, Intel Xeon).", "search by a learned potential (OrbMol-v2) plus a model of solvation, 3 runs (4 to 10 atoms): 60 to 228 s each on 4 vCPUs (AMD EPYC).", "def2-TZVPD single points in PySCF, in four functionals in SMD water, and in ωB97M-V also in C-PCM and a vacuum, 5 runs (4 to 15 atoms): 22 to 320 s each on 4 vCPUs (AMD EPYC, Intel Xeon)."]}